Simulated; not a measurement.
{"formula": "Bi4In2S9", "space_group": "P-3c1", "property": "Seebeck coefficient against doping and temperature", "of": {"carriers": "electrons"}, "method": {"name": "Boltzmann equation at a constant relaxation time, on HSE06's bands with spin–orbit coupling, as our own script fitted them to its levels and r²SCAN's", "program": "The DFT code and BoltzTraP2 26.3.1", "known_error": "In our tests on 16 doped crystals with gaps under 1 eV in r²SCAN, it missed 66 measured coefficients by 20 μV/K in the median, and nine in ten by under 70. Our checks add no k-points between the lines that a note describes, so a value can occasionally be off by several times what they show, above all where many bands cross near an edge, as in a supercell."}, "notes": ["Each mass is that of one parabolic band with as many electrons and the same conductivity or Seebeck coefficient. Those are of the electrons alone, and count the undoped crystal's own among them.", "The values without an axis are for grains of all orientations side by side.", "While one sign of carrier conducts, the coefficient depends on how the relaxation time changes with energy, and not on its length. The second set of values has scattering in proportion to the density of states, which in doped crystals missed measurements by more, nearly always falling short, and sometimes had the wrong sign.", "Doping only moves the Fermi level in the static crystal's bands, which is crude at 10²¹ per cm³. Phonon drag and polarons are left out, and whether the crystal can be so doped or so heated isn't calculated.", "The remaining notes are on the crystal's structure and ground state.", "The ground state's band edges weren't searched for again with spin–orbit coupling, so its gap with that may be too wide. The ground state's two gaps alone don't show whether spin–orbit coupling has inverted the bands.", "Without spin–orbit coupling, the gap in r²SCAN+rVV10 of a compound of Pb, Bi or Po can be far wider than the real one, as it is in PbTe and Bi₂Te₃.", "With spin–orbit coupling a gap in r²SCAN+rVV10 is usually too narrow, unless the bands are inverted, so it needn't be nearer the real one than the gap without."], "caution": "Some of these results are doubtful; see the notes after them.", "structure": {"cell": {"a": 6.896, "c": 18.559}, "sites": [["Bi", "4d", "1/3", "2/3", 0.02], ["Bi", "4d", "1/3", "2/3", 0.3137], ["In", "4c", 0, 0, 0.1509], ["S", "6f", 0.2833, 0, 0.25], ["S", "12g", 0.0316, 0.348, 0.9142]], "relaxed_in": "r²SCAN+rVV10", "starting_structure": "a calculated one from the Alexandria database"}, "values": {"net_doping_per_cm3": [1e+18, 1e+19, 1e+20, 1e+21], "seebeck_coefficient_microvolt_per_K": {"300 K": [-374, -186, -56, -41], "600 K": [-471, -278, -121, -60], "900 K": [-494, -352, -182, -73]}, "seebeck_coefficient_with_scattering_by_density_of_states_microvolt_per_K": {"300 K": [-325, -140, -18, 3], "600 K": [-408, -214, -47, 32], "900 K": [-437, -269, -87, 33]}, "seebeck_coefficient_by_axis_microvolt_per_K": {"a": {"300 K": [-375, -187, -57, -42], "600 K": [-473, -280, -123, -61], "900 K": [-514, -355, -184, -74]}, "c": {"300 K": [-371, null, null, -17], "600 K": [null, null, -101, -40], "900 K": [-313, -324, -154, null]}}, "conductivity_over_relaxation_time_1e18_per_ohm_m_s": {"300 K": [0.076, 0.73, 5.5, 27], "600 K": [0.063, 0.61, 4.9, 24], "900 K": [0.053, 0.47, 4.0, 21]}, "conductivity_over_relaxation_time_by_axis_1e18_per_ohm_m_s": {"a": {"300 K": [0.1, 0.98, 7.6, 38], "600 K": [0.085, 0.83, 6.7, 34], "900 K": [0.072, 0.65, 5.5, 29]}, "c": {"300 K": [0.024, null, null, 4.0], "600 K": [null, null, 1.3, 3.8], "900 K": [0.016, 0.13, 0.97, 3.5]}}, "undoped_seebeck_coefficient_microvolt_per_K": {"600 K": -199, "900 K": -123}, "undoped_seebeck_coefficient_with_scattering_by_density_of_states_microvolt_per_K": {"600 K": -429, "900 K": -269}, "undoped_seebeck_coefficient_by_axis_microvolt_per_K": {"a": {"600 K": -408, "900 K": -270}, "c": {"600 K": 472, "900 K": 373}}, "undoped_conductivity_over_relaxation_time_1e18_per_ohm_m_s": {"600 K": 0.00072, "900 K": 0.02}, "undoped_conductivity_over_relaxation_time_by_axis_1e18_per_ohm_m_s": {"a": {"600 K": 0.00082, "900 K": 0.023}, "c": {"600 K": 0.00051, "900 K": 0.014}}, "undoped_carriers_of_each_sign_per_cm3": {"600 K": 7100000000000000.0, "900 K": 2.5e+17}, "fermi_level_above_the_conduction_band_bottom_eV": {"300 K": [-0.05, 0.02, 0.16, 0.41], "600 K": [-0.16, -0.03, 0.14, 0.39], "900 K": [-0.3, -0.12, 0.09, 0.37]}, "conductivity_mass_in_electron_masses": {"300 K": [0.37, 0.38, 0.51, 1.1], "600 K": [0.45, 0.46, 0.58, 1.2], "900 K": [0.58, 0.59, 0.71, 1.4]}, "seebeck_mass_in_electron_masses": {"300 K": [0.4, 0.4, 0.41, 1.4], "600 K": [0.42, 0.43, 0.49, 1.0], "900 K": [0.51, 0.52, 0.59, 0.84]}, "highest_power_factor_over_relaxation_time_1e10_W_per_m_K2_s": {"300 K": 5.0, "600 K": 11, "900 K": 15}, "doping_at_that_power_factor_per_cm3": {"300 K": 7e+20, "600 K": 6e+20, "900 K": 4e+20}, "seebeck_coefficient_at_that_power_factor_microvolt_per_K": {"300 K": -48, "600 K": -78, "900 K": -118}, "with_a_coefficient_of_at_least_100_microvolt_per_K": {"highest_power_factor_over_relaxation_time_1e10_W_per_m_K2_s": {"300 K": 2.7, "600 K": 7.8}, "doping_at_that_power_factor_per_cm3": {"300 K": 2e+19, "600 K": 2e+20}, "seebeck_coefficient_at_that_power_factor_microvolt_per_K": {"300 K": -148, "600 K": -100}}, "gap_of_these_bands_eV": 0.86}, "ground_state": {"method": "r²SCAN+rVV10", "program": "dft", "energy_above_hull_meV_per_atom": 69, "magnetic_order": "none"}, "notes_on_the_results": {"notes": ["The bands are r²SCAN's, corrected by a fit to HSE06's own levels at 33 k-points. Near the edges the fit misses a point that is left out of it by about 2 meV, on average.", "The bands have a gap of 0.86 eV, against a gap of 0.62 eV in r²SCAN with spin–orbit coupling.", "The sums count the calculated bands' states within 1.2 eV of the band edges, with BoltzTraP2's limit on the Fermi function's argument (fd._FD_XMAX) set to 60. For the second set, our script finds the mean squared velocity at each energy in bins of 0.005 meV, on up to eight randomly shifted k-meshes.", "BoltzTraP2 interpolated the bands from 246 k-points that symmetry leaves distinct, and misses further points near the edges by about 2 meV. The crystal's lattice planes lie up to 18.6 Å apart, so each k-point near a band edge was put on a line of 16 across the zone, at right angles to those planes. As a check, the sums were repeated with lines of half as many, and with a Fourier series that is smoother from one line to the next, each time with other random shifts. That changes the given tables of Seebeck coefficients and conductivities by 5% or less, with a coefficient's size taken as at least 86 μV/K and at most 500. Any that it changes by over 5%, or doesn't give, is null, as is an axis's coefficient wherever its conductivity is. So is any mass or power factor that rests on one, or itself changes by over 10%, or whose best doping isn't settled.", "The undoped crystal's own electrons and holes change the coefficient by 10 μV/K or more up to 10¹⁸ per cm³ at 900 K, and the second set's often at heavier doping and lower temperature too. Those values hang on the gap, and on giving electrons and holes the same relaxation time.", "The undoped values hang on the gap, and the coefficient above all on the assumption that electrons and holes have the same relaxation time. At 600 K they hold only for a perfect crystal, since a real one's defects can outnumber so few carriers. At 300 K so few carriers cross the gap that they aren't given.", "The highest power factor is sought among the dopings of 10¹⁷ to 10²¹ per cm³ that give the coefficient the carriers' own sign, and leave the Fermi level within 0.5 eV of the gap. At 300 and 600 K its coefficient is under 100 μV/K in size, so the carriers' own conduction of heat would leave a poor thermoelectric."]}, "run_times": {"this_property": ["r²SCAN single point (30 atoms, 36 k-points): 43 s on 4 vCPUs (Intel Xeon Platinum 8259CL).", "r²SCAN single point (30 atoms, 72 k-points): 13 s on 16 vCPUs (AMD EPYC).", "r²SCAN single point with band energies, 2 runs (30 atoms, 36 k-points): 11 s (bands at 4 k-points) and 26 s (bands at 48 k-points) on 16 vCPUs (AMD EPYC).", "r²SCAN+SOC single point with band energies, 4 runs (30 atoms, 36 k-points): from 21 s (bands at 3 k-points) to 1.7 min (bands at 14 k-points) on 16 vCPUs, summing to 5.1 min.", "Gaussian-process model of a hybrid's correction to the bands, 3 runs: 1 to 2 s each on 4 vCPUs (AMD EPYC), summing to 4 s.", "HSE06+SOC single point with band energies, 5 runs (30 atoms, 9 k-points, bands at 6 k-points, light settings): 5.0 to 10 min each on 32 vCPUs (Intel Xeon), summing to 41 min.", "r²SCAN+SOC single point with band energies, 4 runs (30 atoms, 36 k-points): from 1.8 min to 2.3 min (both of those: bands at 45 k-points) on 16 vCPUs (Intel Xeon), summing to 7.9 min.", "BoltzTraP2, band interpolation and Boltzmann transport, 3 runs (30 atoms, 14 bands): from 6 s (126 irreducible k-points) to 16 s (246 irreducible k-points) on 4 vCPUs (AMD EPYC), summing to 35 s.", "Together these used 26 vCPU-hours."]}}